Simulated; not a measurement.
{"defect": "a vacancy of O", "place": "5.0 Å into the amorphous Al₂SiO₅ from interface 1, the Ga face, (0001), of GaN under Al₂SiO₅", "stack": "Al₂SiO₅ on GaN(0001)", "series": ["the O vacancy in a stack of Al₂SiO₅ on GaN(0001), by its depth at interface 1, the Ga face, (0001), of GaN under Al₂SiO₅"], "model": "The clean cell has 275 atoms and is 11.5 × 11.5 Å in the plane. It repeats 13 Å of GaN and 11 Å of amorphous Al₂SiO₅, with no vacuum. The cell is a periodic stack of 13 Å of GaN(0001), at its own r²SCAN lattice in the plane, and 11 Å of amorphous Al₂SiO₅, of about 2.8 g/cm³. The channel's two faces have 14 Ga–O, 7 N–Al, 5 N–Si, 3 N–H and 1 Ga–H bonds. The film has just enough oxygen to close every shell. The learned potentials NEP89 and PET-MAD melted the film and cooled it over about 110 ps, with restraints that kept the faces' chosen bonds, the layers and a small dipole, and kept it from crystallising. It was chosen from several such quenches for a clean gap and a weak field in the channel, in r²SCAN. r²SCAN made and undid 12 defects in it, to let it settle, and relaxed its atoms and its period. A real interface has many local structures, and this is only one model.", "method": "Plane-wave PAW DFT in our DFT code, with waves that fade out about a cutoff of 510 eV and end at 561, the one k-point (¼, ¼, ¼) and 0.01 eV of Gaussian smearing. The meta-GGA r²SCAN and the screened hybrid HSE06 each relaxed all the atoms, at a fixed lattice. The learned potential PET-MAD, which knows no charge, relaxed 50 starts near this site and proposed 19 forms. Rough neutral single points, and then the relaxed states' orbitals, suggested which charges could be stable with the Fermi level between about -0.9 and 4.8 eV on HSE06's scale below. No charge past ±4 was tried, nor past ±2 in a cell that differs from the clean one only by an O atom or an added H. r²SCAN relaxed the likeliest forms, and some that were built by rule, with the charge +2, +1 or 0. In each charge that it held, it also relaxed any new form among the lowest two that another learned potential found from those forms and 32 or more distortions. That search had two rounds, whose starts and forms are counted together, repeats included. The second had more and other distortions, and handed up to twice as many forms to r²SCAN. HSE06 relaxed the lowest of them and further starts, with the charge +2, +1 or 0. Each charge's lowest state was then solved again, in every functional, with a free spin and a search for lower electronic states. A charge counts only if it stays at the defect. Its periodic images are removed by this study's own solution of Komsa and Pasquarello's model, with a Gaussian charge and a fitted dipole between layers of calculated permittivity, lined up at the far atoms. As a check, HSE06 relaxed each state again in a cell of twice the area, without that search. A layer's band edges are calculated apart, in the same functional on a k-mesh, and lined up by the potential at its inner atoms. They are the bulk material's, and lack a thin layer's confinement, though a monolayer's are those of the lone sheet. A crystal's have r²SCAN's shift from spin–orbit coupling, which nothing else has, and a glass's lie in the tails of its bands. No energy has vibrations or temperature.", "known_errors": "Against 10 measured levels of dangling bonds at Si and SiC under SiO₂, HSE06 was 0.58 eV off on average (28% of the gap). That failed our check, as it did no better between like cases than predicting no change. On Si its +1/0 levels were on average 0.31 eV too low (28%), and its 0/−1 levels 0.13 eV too high (12%). On SiC those of a C adatom over a second-layer C, which may not be the measured centre, were 2.01 eV too high (62%). On the hollow site, which was tried afterwards, its +1/0 level was 0.43 eV too low (13%), and its 0/−1 level 0.92 eV too high (28%). Against 46 measured levels of main-group defects in bulk crystals, placed in the middle of such stacks' channels, HSE06 gave a value for 43, and was 0.13 eV off on average (7% of the gap). That missed our marks, but beat predicting no change between like cases. Against 24 measured levels of transition metals placed likewise, HSE06 was 0.18 eV off on average (13% of the gap). That passed our check. Against 9 measured levels in insulators, which are less surely assigned, HSE06 gave a value for 7, and was 0.54 eV off on average (8% of the insulator's calculated gap), mostly too low. That missed our marks, but beat predicting no change between like cases. Against 36 measured valence offsets at insulators, HSE06 was 0.73 eV off on average (36% of their size), mostly too low. That missed our marks, but beat predicting no change between like cases. HSE06's isotropic hyperfine couplings were a median of 22% from 9 measured ones. That missed our marks, but beat predicting no change between like cases. A 4×4 k-mesh moved r²SCAN's formation energies of seven defects by up to 0.03 eV (about 1%) in a stack on Si that is 12 Å wide, and a Si vacancy's by 0.18 eV (about 5%) in one of 11 Å. The search for forms had one round unless the method says two, and it can miss a lower one, above all in a glass. After one round, a harder search put some charge over 0.1 eV lower in r²SCAN in 18 of 70 random defects, by 0.55 eV on average (19% of those formation energies) and up to 1.3. After two, a third round did so in 8 of 50 others, by 0.47 eV on average (23% of those formation energies) and up to 1.0. A state with fewer than two unpaired electrons had our DFT code's light search for lower electronic states, and its standard one lowered none of 180 such states. In 139 defects, VASP's r²SCAN levels on the same structures differed by 0.02 eV on average (0.8% of the first layer's HSE06 gap).", "notes": ["In HSE06's charge +2 the atoms that have moved or rebonded reach nearly or right across the cell, so that form may need its own periodic images. ", "No vacancy was annealed. An ionic glass can close up around an ionised one, so charge +2 may reach lower forms, which would raise its levels. In two bulk cells of amorphous IGZO, anneals gained 0.5 to 0.9 eV, though much of that may have been the glass's own ageing.", "The defect may have further levels in its own layer's wider gap, since a charge whose orbital lies in the bands of GaN can't be kept on it here.", "At a level outside the gap of GaN, one of the two charges would in time give its carrier to those bands. It stays at the defect here, since this thin cell's gap is wider or its own atoms hold it."], "conventions": "Edges, levels and orbitals count from each functional's own valence edge of GaN, where that layer comes nearest to the defect. A formation energy has the Fermi level there, and exchanges atoms with O₂ molecules. Atoms keep their numbers in the clean stack. The near atoms' places count from the defect's centre, with z across the layers. Each is at its periodic image nearest that, so a bond may cross the cell's edge. An IAO charge is an atom's charge in our DFT code's intrinsic atomic orbitals. A distortion includes any shift of whole layers against each other, which so small a cell can exaggerate.", "the_site_in_the_clean_stack_in_HSE06": {"atoms": [{"atom": "O248", "bonds_angstrom": ["Si 1.665", "Al 1.892", "Al 1.926"], "bond_angles_degrees": [113.6, 117.2, 126.2], "iao_charge": -0.87}], "distances_between_its_neighbours_angstrom": [3.01, 3.04, 3.4]}, "band_edges_eV": {"HSE06": {"GaN": {"valence": 0.0, "conduction": 3.21}, "amorphous Al₂SiO₅": {"valence": -0.86, "conduction": 4.86}}, "HISS": {"GaN": {"valence": 0.0, "conduction": 4.06}, "amorphous Al₂SiO₅": {"valence": -1.09, "conduction": 5.67}}, "TASK": {"GaN": {"valence": 0.0, "conduction": 3.11}, "amorphous Al₂SiO₅": {"valence": -0.7, "conduction": 5.82}}, "r²SCAN": {"GaN": {"valence": 0.0, "conduction": 2.36}, "amorphous Al₂SiO₅": {"valence": -0.58, "conduction": 4.03}}, "G₀W₀ from HSE06, in the bulk crystal, on HSE06's scale, with no like correction to the defect's levels": {"known_error": "G₀W₀'s edges aren't shown to be better than the hybrids'. It has no vertex terms or vibrations, its gap of Si is 1.41 eV, or 26% over the 1.12 measured at room temperature, and a start from r²SCAN made seven crystals' gaps 6 to 15% narrower.", "GaN": {"valence": -0.8, "conduction": 3.11}}}, "lowest held charges as the Fermi level rises through the gap of GaN": {"HSE06": ["+2", "0"], "HISS": ["+2", "0"], "TASK": ["+2", "0"], "r²SCAN": ["+2", "0"]}, "charge_transition_levels": [{"charges": "+2/+1", "eV": {"HSE06": 3.36, "HISS": 3.92, "TASK": 3.01, "r²SCAN": 2.69}, "against GaN": {"over the conduction edge": ["HSE06", "r²SCAN"], "in the gap": ["HISS", "TASK"]}, "in_HSE06": {"both_charges_can_be_the_lowest": false, "mass_weighted_distortion_angstrom_root_u": 9.8, "note": "The two charges differ in their bonds, so the distortion and any relaxation energy include that rebonding, which may have a barrier.", "from the edges of GaN, eV": {"over_valence": 3.36, "under_conduction": -0.15}, "from the edges of amorphous Al₂SiO₅, eV": {"over_valence": 4.22, "under_conduction": 1.49}, "at the fixed atoms of charge +1": {"vertical_level_eV": 0.35, "relaxation_energy_eV": 3.02}}}, {"charges": "+2/0", "eV": {"HSE06": 2.67, "HISS": 3.18, "TASK": 2.32, "r²SCAN": 2.13}, "against GaN": {"in the gap": ["HSE06", "HISS", "TASK", "r²SCAN"]}, "in_HSE06": {"both_charges_can_be_the_lowest": true, "mass_weighted_distortion_angstrom_root_u": 18.3, "note": "The two charges differ in their bonds, so the distortion and any relaxation energy include that rebonding, which may have a barrier.", "from the edges of GaN, eV": {"over_valence": 2.67, "under_conduction": 0.54}, "from the edges of amorphous Al₂SiO₅, eV": {"over_valence": 3.53, "under_conduction": 2.19}}}, {"charges": "+1/0", "eV": {"HSE06": 1.98, "HISS": 2.45, "TASK": 1.63, "r²SCAN": 1.57}, "against GaN": {"in the gap": ["HSE06", "HISS", "TASK", "r²SCAN"]}, "in_HSE06": {"both_charges_can_be_the_lowest": false, "mass_weighted_distortion_angstrom_root_u": 16.6, "note": "The two charges differ in their bonds, so the distortion and any relaxation energy include that rebonding, which may have a barrier.", "from the edges of GaN, eV": {"over_valence": 1.98, "under_conduction": 1.23}, "from the edges of amorphous Al₂SiO₅, eV": {"over_valence": 2.84, "under_conduction": 2.88}, "at the fixed atoms of charge 0": {"vertical_level_eV": -0.03, "relaxation_energy_eV": 2.01}, "eV in a cell of twice the area": 1.91}}], "U = E(q+1) + E(q−1) − 2E(q), in eV, by q": {"+1": {"HSE06": -1.38, "HISS": -1.47, "TASK": -1.39, "r²SCAN": -1.12}}, "charge_states": [{"charge": "+2", "formation_energy_eV": {"r²SCAN": 1.65}, "in_HSE06": {"net_spin_moment_mu_B": 0, "atoms": [{"atom": "Si199", "bonds_angstrom": {"O225": 1.563, "O197": 1.581, "O266": 1.637, "O249": 1.806}, "bond_angles_degrees": [99.3, 99.5, 106.0, 111.1, 116.7, 124.2], "iao_charge": 1.78, "iao_charge_in_the_clean_stack": 1.77}, {"atom": "Al222", "bonds_angstrom": {"O263": 1.83, "O182": 1.84, "O219": 1.844, "O267": 1.872, "O217": 1.908}, "iao_charge": 1.39, "iao_charge_in_the_clean_stack": 1.36}, {"atom": "Al271", "bonds_angstrom": {"O214": 1.757, "O254": 1.861, "O202": 1.871, "O240": 1.939, "O244": 2.092}, "iao_charge": 1.4, "iao_charge_in_the_clean_stack": 1.37}, {"atom": "Al174", "bonds_angstrom": {"O266": 1.699, "O270": 1.75, "O171": 1.863, "O250": 1.9}, "bond_angles_degrees": [83.7, 92.9, 110.2, 110.7, 118.4, 135.5], "iao_charge": 1.36, "iao_charge_in_the_clean_stack": 1.35}, {"atom": "O211", "bonds_angstrom": {"Si215": 1.59, "Al261": 1.747}, "bond_angles_degrees": [133.5], "iao_charge": -0.92, "iao_charge_in_the_clean_stack": -0.88}, {"atom": "Al178", "bonds_angstrom": {"O216": 1.673, "O218": 1.752, "O219": 1.825, "O185": 1.915}, "bond_angles_degrees": [96.0, 96.7, 104.1, 113.1, 118.1, 128.6], "iao_charge": 1.36, "iao_charge_in_the_clean_stack": 1.35}, {"atom": "O241", "bonds_angstrom": {"Si209": 1.632, "Al176": 1.765}, "bond_angles_degrees": [123.0], "iao_charge": -0.92, "iao_charge_in_the_clean_stack": -0.88}, {"atom": "O183", "bonds_angstrom": {"Si173": 1.595, "Al232": 1.709}, "bond_angles_degrees": [133.3], "iao_charge": -0.93, "iao_charge_in_the_clean_stack": -0.9}], "distances_across_the_defect_angstrom": {"Al222–Al271": 4.64, "Si199–Al271": 4.89, "Si199–Al222": 4.94}, "new_bonds_angstrom": {"O182–Al222": 1.84, "Si199–O249": 1.81, "O217–Al222": 1.91, "Al232–O270": 1.98, "O244–Al271": 2.09}, "broken_bonds_angstrom": {"Al174–O211": 2.53, "Al178–O241": 2.8, "O183–Al234": 2.95, "O216–Al222": 3.17, "Al230–O266": 2.62, "O274–Si275": 2.76}, "largest_move_of_a_host_atom_angstrom": {"within 5 Å": 1.37, "beyond": 0.97}, "included_correction_for_periodic_images_eV": 0.34, "near_atoms_angstrom": {"O197": [1.22, 1.13, -1.85], "O202": [-0.47, -2.28, 1.07], "O274": [0.68, 1.19, 2.26], "O214": [1.12, -1.82, -1.68], "O266": [2.73, 0.46, 0.11], "Si199": [2.08, 1.74, -0.67], "O217": [-1.8, -0.65, -2.16], "Al222": [-2.7, 0.49, -0.92], "O267": [-1.58, 1.69, -1.82], "Al271": [0.47, -2.88, -0.44], "Al208": [0.24, 2.69, 1.53], "O216": [-1.23, 2.8, 0.68], "O263": [-3.02, -0.98, 0.13], "Al234": [-2.07, -2.43, 0.43], "O225": [1.55, 2.81, 0.34], "Al230": [2.05, 0.33, 2.64], "O240": [-1.33, -2.97, -1.17], "O254": [1.75, -3.11, 0.88], "O219": [-3.56, 1.78, 0.07], "Al174": [4.17, -0.45, 0.16], "Al178": [-2.63, 3.34, -0.07], "O249": [3.21, 2.77, -1.63], "O171": [3.99, -1.87, 1.34], "O182": [-4.3, 0.12, -1.76], "O244": [1.12, -4.28, -1.84], "Al232": [-4.8, -1.18, -0.62], "O185": [-2.49, 3.99, -1.86], "O270": [4.86, -0.98, -1.36], "O211": [4.99, 1.94, -0.01], "Al261": [-5.06, 1.53, 0.91], "Si215": [4.52, 3.25, -0.78], "O183": [-4.93, -2.82, -0.17], "O250": [-5.6, -0.25, 0.97], "Si209": [0.05, 5.55, 1.73], "O241": [-1.3, 5.64, 0.82], "O218": [-3.75, 4.56, 0.49], "Si173": [-4.59, -3.62, 1.16], "Al176": [-2.47, -5.62, 1.51]}}, "higher_forms_without_the_electronic_search": {"r²SCAN": [{"eV_higher": 0.08, "net_spin_moment_mu_B": 0, "new_bonds_angstrom": {"O191–Si205": 1.79, "O198–Al246": 2.28, "Si199–O249": 1.73, "O217–Al232": 1.94, "Al222–O274": 1.82, "Al231–O256": 2.05, "O244–Al271": 2.01}, "broken_bonds_angstrom": {"O154–Al235": 2.57, "Al174–O211": 2.79, "Al178–O241": 2.91, "O191–Al230": 2.85, "Si205–O233": 2.49, "O219–Al222": 2.81, "Al232–O250": 2.99, "O239–Si269": 2.53, "O274–Si275": 3.57}}, {"eV_higher": 0.17, "net_spin_moment_mu_B": 0, "new_bonds_angstrom": {"Si199–O249": 1.79, "Al231–O256": 2.14, "O244–Al271": 2.06}, "broken_bonds_angstrom": {"Al174–O211": 2.6, "O274–Si275": 2.72}}, {"eV_higher": 0.92, "net_spin_moment_mu_B": 0, "new_bonds_angstrom": {"O182–Al261": 2.27, "Si199–O211": 1.85, "O244–Al271": 1.97}, "broken_bonds_angstrom": {"Al174–O211": 2.83, "O274–Si275": 2.67}}]}}, {"charge": "+1", "formation_energy_eV": {"HSE06": 3.69, "HISS": 3.72, "r²SCAN": 4.34}, "in_HSE06": {"net_spin_moment_mu_B": 1, "atoms": [{"atom": "Si199", "bonds_angstrom": {"O197": 1.582, "O225": 1.598, "O266": 1.703}, "bond_angles_degrees": [104.0, 104.8, 116.6], "iao_charge": 1.38, "iao_charge_in_the_clean_stack": 1.77}, {"atom": "Al222", "bonds_angstrom": {"O263": 1.82, "O219": 1.846, "O182": 1.857, "O217": 1.89, "O267": 1.938}, "iao_charge": 1.36, "iao_charge_in_the_clean_stack": 1.36}, {"atom": "Al271", "bonds_angstrom": {"O214": 1.755, "O254": 1.864, "O202": 1.872, "O240": 1.946, "O244": 2.041}, "iao_charge": 1.38, "iao_charge_in_the_clean_stack": 1.37}, {"atom": "Al178", "bonds_angstrom": {"O216": 1.692, "O218": 1.753, "O219": 1.824, "O185": 1.946}, "bond_angles_degrees": [94.1, 95.7, 104.0, 108.2, 126.1, 126.5], "iao_charge": 1.35, "iao_charge_in_the_clean_stack": 1.35}, {"atom": "O241", "bonds_angstrom": {"Si209": 1.632, "Al176": 1.766}, "bond_angles_degrees": [122.7], "iao_charge": -0.92, "iao_charge_in_the_clean_stack": -0.88}, {"atom": "O183", "bonds_angstrom": {"Si173": 1.597, "Al232": 1.706}, "bond_angles_degrees": [133.3], "iao_charge": -0.93, "iao_charge_in_the_clean_stack": -0.9}, {"atom": "Al234", "bonds_angstrom": {"O202": 1.743, "O263": 1.76, "O187": 1.788, "O240": 1.84}, "bond_angles_degrees": [88.3, 107.9, 108.5, 109.0, 118.8, 119.6], "iao_charge": 1.4, "iao_charge_in_the_clean_stack": 1.37}, {"atom": "O216", "bonds_angstrom": {"Al178": 1.692, "Al208": 1.716}, "bond_angles_degrees": [156.4], "iao_charge": -0.95, "iao_charge_in_the_clean_stack": -0.91}], "distances_across_the_defect_angstrom": {"Si199–Al271": 3.97, "Si199–Al222": 4.08, "Al222–Al271": 4.65}, "new_bonds_angstrom": {"O182–Al222": 1.86, "O217–Al222": 1.89, "Al232–O270": 2.0, "O244–Al271": 2.04}, "broken_bonds_angstrom": {"Al178–O241": 2.73, "O183–Al234": 2.91, "O216–Al222": 3.18}, "largest_move_of_a_host_atom_angstrom": {"within 5 Å": 1.39, "beyond": 0.98}, "hirshfeld_spins": {"Si199": 0.58, "O225": 0.1}, "hyperfine_couplings_MHz": [{"atom": "Si199", "isotope": "Si-29", "isotropic": -880.6, "principal_values": [-989.2, -827.2, -825.5]}, {"atom": "O266", "isotope": "O-17", "isotropic": -81.8, "principal_values": [-96.2, -74.8, -74.4]}, {"atom": "O197", "isotope": "O-17", "isotropic": -48.7, "principal_values": [-69.3, -38.9, -37.8]}, {"atom": "O225", "isotope": "O-17", "isotropic": -29.3, "principal_values": [-64.9, -12.2, -10.8]}], "localised_orbitals": [{"eV": 1.31, "spin": "up", "filling": 1.0, "share_on_the_near_atoms": 0.95, "largest_shares": {"Si199": 0.54, "O225": 0.12, "O197": 0.08}}, {"eV": 4.25, "spin": "down", "filling": 0.0, "share_on_the_near_atoms": 0.59, "largest_shares": {"Si199": 0.29, "O225": 0.06}}], "included_correction_for_periodic_images_eV": 0.08, "near_atoms_angstrom": {"Si199": [1.3, 0.95, -0.24], "O266": [2.4, 0.04, 0.67], "O202": [-0.49, -2.34, 1.09], "O197": [1.82, 0.81, -1.73], "O214": [1.05, -1.84, -1.67], "O225": [1.34, 2.41, 0.4], "O267": [-1.48, 1.69, -1.77], "Al222": [-2.7, 0.46, -0.91], "O217": [-1.81, -0.64, -2.16], "Al271": [0.45, -2.92, -0.43], "O216": [-1.35, 2.67, 0.95], "Al208": [0.18, 2.65, 1.72], "O263": [-3.03, -0.99, 0.15], "O274": [0.85, 1.35, 2.78], "Al234": [-2.1, -2.45, 0.42], "Al230": [2.17, 0.25, 2.53], "O240": [-1.34, -2.98, -1.17], "O254": [1.76, -3.13, 0.88], "O219": [-3.62, 1.78, 0.0], "Al178": [-2.61, 3.31, 0.02], "O182": [-4.31, 0.08, -1.74], "O244": [1.08, -4.28, -1.81], "O187": [-2.92, -3.87, 1.13], "O185": [-2.48, 3.97, -1.81], "Al232": [-4.87, -1.16, -0.58], "O183": [-4.91, -2.83, -0.22], "O241": [-1.28, 5.55, 0.83], "Si209": [0.07, 5.51, 1.74], "O218": [-3.74, 4.55, 0.52], "Si173": [-4.61, -3.68, 1.1], "Al176": [-2.45, -5.66, 1.51]}}, "change of HSE06's formation energy in a cell of twice the area, eV": 0.05, "higher_forms_without_the_electronic_search": {"HSE06": [{"eV_higher": 0.12, "net_spin_moment_mu_B": 1, "new_bonds_angstrom": {"O244–Al271": 2.02}}], "r²SCAN": [{"eV_higher": 0.16, "net_spin_moment_mu_B": 1, "new_bonds_angstrom": {"O244–Al271": 2.01}}, {"eV_higher": 0.49, "net_spin_moment_mu_B": 1, "new_bonds_angstrom": {"Si199–Al222": 2.65, "O219–Al232": 2.03, "Al231–O256": 2.15, "O244–Al271": 1.99}, "broken_bonds_angstrom": {"Al174–O211": 2.51, "Al178–O241": 2.75, "O219–Al222": 2.9, "O274–Si275": 2.81}}]}}, {"charge": "0", "formation_energy_eV": {"HSE06": 5.67, "HISS": 6.17, "r²SCAN": 5.91}, "in_HSE06": {"net_spin_moment_mu_B": 0, "atoms": [{"atom": "Si199", "bonds_angstrom": {"O197": 1.583, "O225": 1.632, "O266": 1.706, "Al222": 2.4}, "bond_angles_degrees": [97.2, 103.1, 107.2, 109.0, 115.1, 125.2], "iao_charge": 1.32, "iao_charge_in_the_clean_stack": 1.77}, {"atom": "Al222", "bonds_angstrom": {"O263": 1.763, "O267": 1.852, "O216": 1.853, "Si199": 2.4}, "bond_angles_degrees": [90.9, 91.9, 96.5, 111.4, 120.2, 136.0], "iao_charge": 0.97, "iao_charge_in_the_clean_stack": 1.36}, {"atom": "Al271", "bonds_angstrom": {"O214": 1.76, "O202": 1.853, "O254": 1.907, "O240": 1.926, "O244": 2.018}, "iao_charge": 1.38, "iao_charge_in_the_clean_stack": 1.37}, {"atom": "Al174", "bonds_angstrom": {"O270": 1.664, "O266": 1.807, "O171": 1.916, "O250": 2.013}, "bond_angles_degrees": [80.9, 89.0, 110.6, 116.1, 117.7, 130.1], "iao_charge": 1.38, "iao_charge_in_the_clean_stack": 1.35}, {"atom": "O211", "bonds_angstrom": {"Si215": 1.62, "Al261": 1.748}, "bond_angles_degrees": [124.5], "iao_charge": -0.89, "iao_charge_in_the_clean_stack": -0.88}, {"atom": "Al178", "bonds_angstrom": {"O218": 1.792, "O219": 1.811, "O216": 1.819, "O185": 1.914}, "bond_angles_degrees": [92.3, 97.1, 103.8, 113.4, 118.8, 132.9], "iao_charge": 1.38, "iao_charge_in_the_clean_stack": 1.35}, {"atom": "O241", "bonds_angstrom": {"Si209": 1.627, "Al176": 1.763}, "bond_angles_degrees": [119.1], "iao_charge": -0.92, "iao_charge_in_the_clean_stack": -0.88}, {"atom": "O219", "bonds_angstrom": {"Al261": 1.713, "Al178": 1.811, "Al232": 2.041}, "bond_angles_degrees": [91.5, 127.9, 140.4], "iao_charge": -0.9, "iao_charge_in_the_clean_stack": -0.91}], "distances_across_the_defect_angstrom": {"Si199–Al222": 2.4, "Si199–Al271": 4.03, "Al222–Al271": 4.05}, "new_bonds_angstrom": {"Si199–Al222": 2.4, "O219–Al232": 2.04, "Al231–O256": 2.21, "O244–Al271": 2.02}, "broken_bonds_angstrom": {"Al174–O211": 2.43, "Al178–O241": 2.71, "O219–Al222": 2.97}, "largest_move_of_a_host_atom_angstrom": {"within 5 Å": 1.06, "beyond": 0.48}, "localised_orbitals": [{"eV": 0.65, "spin": "both", "filling": 1.0, "share_on_the_near_atoms": 0.93, "largest_shares": {"Si199": 0.28, "Al222": 0.25, "O225": 0.15, "O197": 0.1}}], "included_correction_for_periodic_images_eV": 0.0, "near_atoms_angstrom": {"Al222": [-0.99, 0.83, -0.1], "Si199": [1.4, 1.01], "O263": [-2.16, -0.39, 0.4], "O266": [2.49, 0.08, 0.72], "O202": [-0.39, -2.34, 1.07], "O267": [-1.15, 1.65, -1.75], "O197": [1.86, 0.91, -1.71], "O214": [1.16, -1.83, -1.67], "O216": [-1.29, 2.44, 0.79], "O225": [1.52, 2.49, 0.47], "O217": [-1.77, -0.78, -2.24], "Al271": [0.5, -2.91, -0.45], "Al234": [-2.01, -2.26, 0.4], "Al208": [0.3, 2.64, 1.71], "O274": [0.82, 1.31, 2.78], "Al230": [2.17, 0.22, 2.54], "O240": [-1.29, -2.98, -1.15], "O254": [1.82, -3.17, 0.9], "Al232": [-3.87, -0.21, -0.14], "Al174": [4.16, -0.37], "O219": [-3.78, 1.78], "Al178": [-2.74, 3.23, 0.03], "O270": [4.4, -0.72, -1.41], "O171": [4.1, -1.86, 1.39], "O244": [1.12, -4.26, -1.82], "O185": [-2.44, 3.81, -1.77], "O211": [4.73, 2.0, 0.14], "O241": [-1.27, 5.37, 0.83], "Si215": [4.48, 3.32, -0.77], "O250": [-5.55, -0.1, 1.13], "Al261": [-5.31, 1.72, 1.09], "Si209": [0.07, 5.48, 1.74], "O218": [-3.77, 4.61, 0.53], "Al176": [-2.38, -5.63, 1.52]}}, "change of HSE06's formation energy in a cell of twice the area, eV": -0.03, "higher_forms_without_the_electronic_search": {"r²SCAN": [{"eV_higher": 0.52, "net_spin_moment_mu_B": 0, "new_bonds_angstrom": {"Al174–O197": 1.8, "O182–Al222": 1.88, "O217–Al222": 1.91, "Al232–O270": 2.01, "O244–Al271": 2.08}, "broken_bonds_angstrom": {"O171–Al174": 3.27, "Al174–O250": 2.85, "Al178–O241": 2.69, "O183–Al234": 2.94, "O216–Al222": 3.15}}, {"eV_higher": 0.84, "net_spin_moment_mu_B": 0, "new_bonds_angstrom": {"Si199–Al271": 2.68}}]}}], "agreement_of_the_functionals": {"formation_energies_of_one_sign": "2 of 3"}, "run_times": ["r²SCAN relaxation in our DFT code, 24 runs (274 to 275 atoms): 116 to 2,167 s each on 16 vCPUs (AMD EPYC, Intel Xeon, Intel Xeon 6975P-C).", "search of the defect's forms with the learned potential PET-MAD, 2 runs (274 atoms): 275 to 489 s each on 16 vCPUs (AMD EPYC, Intel Xeon).", "r²SCAN single point with a search for lower states in our DFT code, 6 runs (274 to 275 atoms): 134 to 424 s each on 16 vCPUs (AMD EPYC, Intel Xeon, Intel Xeon 6975P-C).", "r²SCAN rough single points on the proposed forms in our DFT code, 6 runs (274 atoms): 34 to 359 s each on 16 vCPUs (AMD EPYC, Intel Xeon, Intel Xeon 6975P-C).", "relaxations with a learned potential, and not DFT, 6 runs (274 atoms): 8 to 19 s each on one shared H100.", "HSE06 relaxation in our DFT code, 4 runs (274 to 275 atoms): 334 to 610 s each on 16 vCPUs (AMD EPYC, Intel Xeon).", "HSE06 single point with a search for lower states in our DFT code (275 atoms): 43 s on one H200.", "HSE06 relaxation in our DFT code, 2 runs (274 atoms): 461 to 560 s each on 32 vCPUs (AMD EPYC).", "HSE06 single point with a search for lower states in our DFT code, 5 runs (274 atoms): 789 to 4,485 s each on 32 vCPUs (AMD EPYC, AMD EPYC 9755, Intel Xeon).", "HISS single point with a search for lower states in our DFT code, 3 runs (274 atoms): 912 to 1,090 s each on 32 vCPUs (AMD EPYC, Intel Xeon).", "HISS single point with a search for lower states in our DFT code (275 atoms): 75 s on one H100.", "TASK single point with a search for lower states in our DFT code, 4 runs (274 to 275 atoms): 131 to 504 s each on 16 vCPUs (AMD EPYC, Intel Xeon).", "HSE06 relaxation in our DFT code (550 atoms): 34 s on one H200.", "HSE06 relaxation in our DFT code, 3 runs (549 atoms): 55 to 81 s each on one H100."]}